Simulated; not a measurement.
{"formula": "NH4FeCl4", "space_group": "I4_1/a", "property": "magnetic ground state among collinear orders", "method": {"name": "r²SCAN+U+rVV10 (U = 2.5 eV on Fe)", "program": "dft", "known_error": "On oxides and halides with a U in our tests, it told rightly whether a magnet has a net moment or is an antiferromagnet in 158 of 184, missed measured ordered moments by 0.3 μB on average, and gave an order to 10 of 11 that really have none. Its competing phases and elements may have used any of our builds. Put on one zero, their energies agreed within 0.13 meV per atom in nine of ten, but about one magnetic run in fifty ended in another state."}, "notes": ["The moments are spins alone, and a site's is that within a sphere whose radius is about 0.4 of its atom's shortest bond.", "In our tests on five chlorides and bromides, the gap in r²SCAN with a U was up to 1.5 eV too narrow."], "caution": "Some of these results are doubtful; see the notes after them.", "structure": {"origin_choice": 2, "cell": {"a": 6.77, "c": 15.27}, "sites": [["N", "4a", 0, 0.25, 0.125], ["H", "16f", 0.0349, 0.1319, 0.1641], ["Fe", "4b", 0, 0.25, 0.625], ["Cl", "16f", 0.1401, 0.485, 0.7045]], "relaxed_in": "r²SCAN+U+rVV10 (U = 2.5 eV on Fe)", "starting_structure": "a calculated one, made by putting other elements into a structure from the Materials Project or the Crystallography Open Database and relaxing it with the learned potential PET-OMat"}, "values": {"magnetic_order": "antiferromagnetic", "kind_of_order_is_decided_in_this_method": true, "net_moment_μB_per_formula_unit": 0.0, "site_moments_μB": {"Fe": [3.92, -3.92], "Cl": [0.14, -0.14]}, "list_of_orders": [{"order": "the ground state's order (spins opposed in 1/4 of the Fe–Fe pairs at 5.10 Å and half at 6.77 Å)", "energy_meV_per_magnetic_atom": -1.1}, {"order": "spins opposed in half of the Fe–Fe pairs at 5.10 Å and all at 6.77 Å", "energy_meV_per_magnetic_atom": -0.8}, {"order": "spins opposed in all of the Fe–Fe pairs at 5.10 Å and none at 6.77 Å", "energy_meV_per_magnetic_atom": -0.6}, {"order": "spins opposed in half of the Fe–Fe pairs at 5.10 Å and none at 6.77 Å", "energy_meV_per_magnetic_atom": -0.3}, {"order": "parallel spins", "energy_meV_per_magnetic_atom": 0}]}, "ground_state": {"method": "r²SCAN+U+rVV10", "program": "dft", "energy_above_hull_meV_per_atom": 0}, "notes_on_the_results": {"notes": ["By their coarse meshes of k-points, the list's energies can be several meV off.", "Spins are opposed in 1/4 of the Fe–Fe pairs at 5.10 Å and in half at 6.77 Å. The spins form (101) layers 1.6 to 4.6 Å apart, two up and two down.", "This is the lowest state found from seven collinear starts. The list's distances and energies, per Fe, are from rougher runs with fewer k-points, on the structure relaxed from parallel spins. With the full k-points, and relaxed only where that promised a gain, this state lies 1.1 meV per Fe below parallel spins. Relaxing this order promised next to no gain, so its structure is the one to which the parallel start relaxed. The list leaves out further states, from −0.1 up."]}}